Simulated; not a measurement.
{"step": "SiF2N(CH3)2* → SiFN(CH3)2* + F*", "face": "CsCl-type RuSi(110)", "about": "Part of a network of reactions for the thermal atomic layer deposition of RuSi on itself. The slab was cut from the crystal at rev-vdW-DF2's lattice (a = 2.931 Å), and is 6.3 Å thick, with its lowest 50% of atoms held and Ru and Si outermost. In rev-vdW-DF2 it had the lowest surface energy of 8 endings of 5 low-index faces that aren't polar, each in its smallest cell, at chemical potentials midway between those of the film's equilibria with its two neighbouring solids. In rev-vdW-DF2's tests of this slab with Cl, CO and an adatom, a finer k-mesh than the energies' moved an energy of adsorption by up to 0.03 eV (1.5%), a wider cell (where the site was the same) by 0.02 eV (1.1%), and more held layers by 0.04 eV (2.2%), where the percentages are of those energies' mean size. The film is taken to be this form of the crystal, though it may grow in another, or be amorphous.", "method": "Plane-wave PAW DFT in our DFT code. rev-vdW-DF2 made the structures and vibrations, from starts that learned potentials proposed, and r²SCAN+rVV10, optB88-vdW and RPBE are single points on those structures. optB88-vdW is close kin to rev-vdW-DF2, so their agreement shows little, and RPBE has no dispersion, so it binds large fragments too weakly. A star marks what is adsorbed. Each fragment is alone in its cell on a clean face, where a film that grows is crowded and rough. Energies are electronic, with no zero-point energy unless they say so. The slab is Ru32Si32, with its lowest 32 atoms held, in a cell of 0.97 nm² by 25 Å, with a dipole correction. Its k-mesh is 2×2 shifted for structures and 3×3 for energies, which are extrapolated from a Gaussian smearing of 0.2 eV. Each energy had a search for lower electronic states. rev-vdW-DF2's also tested for a magnet, and the other methods have spin only where it found one. Wavenumbers are with the slab held still, so by the reduced mass the stretch of a bond to one of its atoms is too low, by up to about half where that atom is much the lighter. Reactants and products are each at their lowest found, and apart, from runs that aren't among those timed here. Atoms count as bonded within 1.22 times the sum of their covalent radii plus 0.1 Å, and hollows of different stacking aren't told apart.", "search": "The learned potential PET-MAD began 18 scans and 40 guesses with the bonds half made, and refined the lowest, which it also tried at 24 other places. Another learned potential climbed from 32 copies of the lowest tops. DFT tried 4 of the lowest paths, and a lower one may exist. Moves between sites and conformers are taken to be faster than the step. One calculator jumped between all these structures, which is the likely cause of any warning on its trajectory's energy.", "known_errors": ["Against 15 barriers of small molecules on Ru, Rh, Ir and NiAl, derived from measurements (three are those of functionals that match molecular beams, one of them RPBE), the mean absolute error was 0.41 eV (46% of the mean size) in rev-vdW-DF2, 0.50 (55%) in r²SCAN+rVV10, 0.35 (39%) in optB88-vdW and 0.16 (18%) in RPBE. On average rev-vdW-DF2 put the 7 from the gas 0.56 eV (77%) too low, the 5 splittings on the surface 0.29 eV (31%) too low and the 3 recombinations 0.28 eV (22%) too high. In rev-vdW-DF2, 29 differences between them of over 0.2 eV (0.87 on average) were 58% off, and 86% had the right sign. So rev-vdW-DF2 missed our pass mark (0.2 eV and 25%, with differences under 50% off and 85% right in sign). RPBE met it. Trends between faces are barely tested. No measured case had a halogen, a precursor or a large ligand, or was on Mo or a silicide.", "A random 162 steps were searched again on PET-MAD alone, about three times as hard and from another seed. In rev-vdW-DF2 its top was over 0.1 eV lower (about 14% of a typical barrier) in 24, and that much higher in 11. Only 10 of the lower ones were converged saddles that lead to the products, and those were at most 0.5 eV lower.", "As a test of the program alone, VASP made r²SCAN+rVV10 single points on the same structures for 1099 steps of smaller fragments without spin. Its barriers differed from our DFT code's by a mean 0.004 eV (0.6% of their mean size), and by at most 0.03."], "outcome": "The top is a saddle that was converged on DFT's forces, with a negative curvature along its mode. DFT relaxations from its two sides gave the structures before and after it. Those could stop at 0.05 eV/Å, so either may be a shelf and no true minimum.", "top_above_the_reactants_eV": {"rev-vdW-DF2": 1.0, "r²SCAN+rVV10": 1.15, "optB88-vdW": 0.89, "RPBE": 0.66, "range": "0.49 eV, 53% of their mean size (0.26 eV without RPBE)"}, "reaction_energy_eV": {"rev-vdW-DF2": 0.77, "r²SCAN+rVV10": 0.97, "optB88-vdW": 0.66, "RPBE": 0.62, "range": "0.35 eV, 46% of their mean size (0.31 eV without RPBE)", "signs": "agree"}, "rates": {"about": "By transition-state theory, at kT/h over the highest in free energy of the top and the two sides, with no tunnelling, diffusion or count of equivalent paths. Where two fragments meet, a constant is per site, and is to be multiplied by both coverages. The adsorbate's atoms vibrate harmonically on a rigid slab, with imaginary modes and those under 50 cm⁻¹ raised to that, which understates the entropy of what is loosely bound.", "°C": [200, 300, 400], "forward": {"rev-vdW-DF2_zero_point_change_to_the_top_eV": -0.06, "rev-vdW-DF2_prefactor_over_the_top_at_300_°C_per_s": "6.1e+13", "log10_rate_constant_per_s": {"rev-vdW-DF2": [3.7, 5.6, 6.8], "r²SCAN+rVV10": [2.2, 4.3, 5.7], "optB88-vdW": [4.9, 6.5, 7.7], "RPBE": [7.1, 8.3, 9.2], "range": [4.9, 4.0, 3.5], "range_without_RPBE": [2.7, 2.2, 2.0]}}, "backward": {"rev-vdW-DF2_zero_point_change_to_the_top_eV": -0.02, "rev-vdW-DF2_prefactor_over_the_top_at_300_°C_per_s": "2.9e+13", "log10_rate_constant_per_s": {"rev-vdW-DF2": [11.2, 11.6, 11.9], "r²SCAN+rVV10": [11.8, 12.1, 12.3], "optB88-vdW": [11.2, 11.6, 11.9], "RPBE": [13.0, 13.1, 13.1], "range": [1.8, 1.5, 1.2], "range_without_RPBE": [0.6, 0.5, 0.4]}}}, "in_rev-vdW-DF2": {"apart": {"SiF2N(CH3)2*": "N to 1 Ru; Si to 1 Ru", "SiFN(CH3)2*": "N to 1 Si; Si to 2 Ru and 2 Si", "F*": "F to 1 Si"}, "along_the_path": {"before": {"eV_against_the_top_on_the_structures_mesh": -0.95, "parting_Si10–F12_Å": 1.62, "bonded": "N to 1 Si; Si to 1 Ru and 1 Si"}, "top": {"eV_against_the_top_on_the_structures_mesh": 0.0, "parting_Si10–F12_Å": 2.41, "bonded": "Si to 1 Ru; F to 1 Si"}, "after": {"eV_against_the_top_on_the_structures_mesh": 0.0, "parting_Si10–F12_Å": 2.67, "bonded": "Si to 1 Ru; F to 1 Si"}}, "at_the_top": {"bonds_to_the_slab_Å": {"Si10–Ru(s)": [2.29], "F12–Si(s)": [1.71]}, "own_bonds_Å": {"C1–N5": 1.46, "N5–C6": 1.45, "N5–Si10": 1.7, "Si10–F11": 1.61}, "bader_charge_e": -0.4, "bader_charges_e": {"C1": 0.34, "N5": -1.47, "C6": 0.34, "Si10": 2.04, "F11": -0.86, "F12": -0.88}, "work_function_eV": {"clean": 5.14, "with_it": 4.45}, "d_band_centre_of_the_bonded_atoms_when_clean_eV": -1.33, "largest_move_of_a_slab_atom_Å": 0.57, "wavenumbers_cm-1": "29i 44 59 73 101 121 138 180 190 200 236 266 297 359 425 498 694 826 984 1051 1079 1128 1156 1280 1385 1396 1415 1441 1444 1467 2853 2916 2927 2955 2962 3058", "structure_Å": "C1 0.00 0.00 4.94; H2 -0.93 0.42 5.36; H3 0.27 -0.90 5.52; H4 0.80 0.74 5.05; N5 -0.20 -0.34 3.53; C6 -1.26 -1.32 3.33; H7 -1.06 -2.23 3.92; H8 -2.24 -0.91 3.62; H9 -1.32 -1.61 2.26; Si10 0.64 0.41 2.26; F11 1.86 1.16 3.02; F12 -0.37 2.60 2.27; Ru(s) 0.47 0.31 -0.01; Si(s) -0.42 2.66 0.56"}}, "run_times": ["a search for a fragment's poses with the learned potential PET-MAD (76 atoms): 367 s on 16 vCPUs (AMD EPYC).", "a search for a step's saddles with the learned potential PET-MAD (76 atoms): 821 s on 16 vCPUs (AMD EPYC).", "rev-vdW-DF2 search for a saddle and its ends in our DFT code, with the learned potential PET-MAD choosing the steps, 2 runs (76 atoms): 868 to 2,692 s each on 16 vCPUs (Intel Xeon).", "rev-vdW-DF2 relaxation of a slab in our DFT code (64 atoms): 22 s on 16 vCPUs (AMD EPYC).", "rev-vdW-DF2 single point on a slab in our DFT code, with a search for lower electronic states, 3 runs (64 to 76 atoms): 13 to 178 s each on 16 vCPUs (AMD EPYC).", "r²SCAN+rVV10 single point on a slab in our DFT code, with a search for lower electronic states, 2 runs (64 to 76 atoms): 79 to 113 s each on 16 vCPUs (AMD EPYC).", "optB88-vdW single point on a slab in our DFT code, with a search for lower electronic states, 2 runs (64 to 76 atoms): 22 to 44 s each on 16 vCPUs (AMD EPYC, Intel Xeon).", "RPBE single point on a slab in our DFT code, with a search for lower electronic states, 2 runs (64 to 76 atoms): 19 to 87 s each on 16 vCPUs (AMD EPYC, Intel Xeon).", "searches for saddles and their ends with a learned potential, and not DFT (76 atoms): 13 s on one shared H100.", "rev-vdW-DF2 force constants of an adsorbate by finite differences in our DFT code, 2 runs (76 atoms): 502 to 728 s each on 16 vCPUs (AMD EPYC, Intel Xeon)."]}